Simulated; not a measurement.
{"formula": "TlCuVCl5", "space_group": "C2/c", "property": "magnetocrystalline anisotropy and orbital moments", "method": {"name": "r²SCAN with spin–orbit coupling, in the projected form, by second variation, without the spins' canting", "program": "dft", "known_error": "Our tests hardly cover such a crystal, and so don't give its error. r²SCAN has no unique form for spins that can tilt. On 60 random magnets with small cells, in the DFT code but with older PAW data and coarser k-meshes, the spin–orbit part in its multicollinear form, which we trust less, differed from the projected form's by a median of 21%, and had the other sign for 6."}, "notes": ["With so heavy an element, second variation can be a third off a self-consistent result.", "The anisotropy is for 0 K, and includes the dipolar energy. We haven't tested the orbital moments against measurements.", "The remaining notes are on the crystal's structure and ground state.", "r²SCAN binds monovalent Cu in halides too weakly against divalent Cu and the metal, by 0.3 to 0.5 eV for each Cu atom in our tests against measurement. So it makes the real CuCl, CuBr and CuI unstable, and halides with less Cu too stable.", "In our tests on five chlorides and bromides, the gap in r²SCAN with a U was up to 1.5 eV too narrow.", "r²SCAN+U+rVV10 can choose the wrong magnetic order, or give one to a crystal that really has none."], "caution": "Some of these results are doubtful; see the notes after them.", "structure": {"cell": {"a": 8.07, "b": 11.048, "c": 9.056, "beta": 109.63}, "sites": [["Tl", "4e", 0, 0.3513, 0.25], ["Cu", "4e", 0, 0.6809, 0.25], ["V", "4a", 0, 0, 0], ["Cl", "4e", 0, 0.0741, 0.25], ["Cl", "8f", 0.1046, 0.1959, 0.598], ["Cl", "8f", 0.2026, 0.4269, 0.9485]], "relaxed_in": "r²SCAN+U+rVV10 (U = 1 eV on V)", "starting_structure": "a calculated one from the Alexandria database"}, "values": {"anisotropy_constant_MJ_per_m3": 0.055, "anisotropy_energy_meV_per_magnetic_atom": 0.065, "easy_axis": "[1 0 0.47]", "hard_axis": "[−0.27 0 1]", "direction_is_clear_of_the_known_error": null, "spin_magnetisation_T": 0.12, "orbital_moments_μB": {"spins along [1 0 0.47]": {"Cu": 0.022, "V": -0.036}, "spins along b": {"Cu": 0.018, "V": -0.031}}}, "ground_state": {"method": "r²SCAN+U+rVV10", "program": "dft", "energy_above_hull_meV_per_atom": 31, "magnetic_order": "ferromagnetic"}, "notes_on_the_results": {"notes": ["These values may be far off, even in sign, since it is an insulator whose V has 2 of one spin's d orbitals, and none of the other's, over 80% full.", "Spin–orbit coupling is added to the collinear state by second variation. In r²SCAN the spin moments within atomic spheres are Cu −0.12, V 1.86 μB. This calculation leaves out the U, so its moments and gap differ from the ground state's. Without spin–orbit coupling, and on a rough k-mesh, the gap is about 0.4 eV.", "The easiest direction comes out as [1 0 0.47]. Spins along b cost 0.065 meV per magnetic atom more, and along [−0.27 0 1], the hardest, 0.110. The barrier between the first two is K = 0.055 MJ/m³. In our tests on insulators semilocal functionals have missed by as much as this K, so which direction is easiest is in some doubt.", "In meV per magnetic atom, the energy along b less that along [1 0 0.47] is made of +0.065 from spin–orbit coupling in second variation and +0.000 from the dipolar fields between the atoms (without a sample's shape). Half the change in each element's spin–orbit energy is Tl +0.007, Cu +0.031, V +0.031, Cl −0.004. That splits what two elements cause together equally between them, and would add up to the first part if second order were exact.", "Orbital moments are means over a site's atoms, projected on orthogonalised (Löwdin) atomic orbitals, in second variation, and positive where parallel to the atom's spin.", "The anisotropy field 2|K|/M would be 1.12 T and the hardness 2.14, but no field, magnetic hardness or energy product is given as a value where μ₀M is under 0.2 T.", "The dipolar part is summed over the spin density of the run without spin–orbit coupling. It leaves out each atom's field on itself, taking an atom to be all the points that lie nearest to it.", "In its projected form, r²SCAN sees the spin density only along the direction that is being tested, so a tilt of the spins away from that direction has no exchange field. Symmetry lets the spins cant when they lie along some of these directions. The projected form leaves out the energy of that canting, which can exceed the whole anisotropy, and reverse its sign. Second variation in the multicollinear form, which includes canting but can also give an ion a false anisotropy, above all one of spin ½, would make the whole energy along b less that along [1 0 0.47] +0.026 meV per magnetic atom, in place of +0.065, and [0.59 0 1] the easiest direction.", "The finest k-mesh has 360 points, with a smearing of 0.05 eV. The directions are compared by their free energies at that smearing. The PAW data and the cutoff, of 495 eV, are the defaults of the DFT code."]}, "run_times": {"this_property": ["r²SCAN single point (16 atoms, 45 k-points, spin-polarised): 74 s on 4 vCPUs (Intel Xeon).", "NumPy and SciPy, dipolar sum over the spin density: 24 s on 4 vCPUs (Intel Xeon).", "r²SCAN single point with force-theorem magnetic anisotropy, continued from the converged state, 2 runs (16 atoms, 45 k-points, 360-point k-mesh for the non-self-consistent bands, spin-polarised): 5.9 to 7.8 min each on 4 vCPUs (Intel Xeon).", "Together these used 61 vCPU-minutes."]}}